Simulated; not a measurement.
{"formula": "Cs2SrGeCl6", "space_group": "Fm-3m", "property": "Bader charges", "method": {"name": "r²SCAN+rVV10, with Bader's analysis of the density", "program": "our DFT code", "known_error": "In our tests on over 100 crystals, our DFT code's and VASP's mean charges of an element differed by 0.01 e in the median, and by about 0.3 e at most, in perchlorates, where our DFT code's match a calculation with all the electrons."}, "notes": ["A Bader charge is not an oxidation state: in a salt it's usually smaller, and in an alloy it also counts how the atoms share the space.", "Our own script averages the atoms' charges, and gives any maximum of the density on a bond between two like atoms of a non-metal or metalloid to those atoms.", "The remaining notes are on the crystal's structure and ground state.", "The gap of a halide in r²SCAN+rVV10 is typically 25 to 35% too narrow, by our tests."], "structure": {"cell": {"a": 10.882}, "sites": [["Cs", "8c", 0.25, 0.25, 0.25], ["Sr", "4a", 0, 0, 0], ["Ge", "4b", 0.5, 0.5, 0.5], ["Cl", "24e", 0.2583, 0, 0]], "relaxed_in": "r²SCAN+rVV10", "starting_structure": "a calculated one from the Alexandria database"}, "values": {"mean_charges_e": {"Cs": 0.89, "Sr": 1.59, "Ge": 1.22, "Cl": -0.77}, "mean_basin_volumes_Å3": {"Cs": 40.7, "Sr": 17.7, "Ge": 15.5, "Cl": 34.5}}, "ground_state": {"method": "r²SCAN+rVV10", "program": "our DFT code", "energy_above_hull_meV_per_atom": 46, "magnetic_order": "none"}, "run_times": {"this_property": ["Our DFT code, r²SCAN+rVV10 single point with Bader charges (10 atoms, 5×5×5 k-mesh): 22 s on 4 vCPUs (Intel Xeon)."]}}